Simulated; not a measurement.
{"material": "amorphous Nb₀.₇Ti₀.₃O₂.₃₅ on 4H-SiC", "family": "amorphous insulators on GaN and silicon carbide", "design": {"channel": "4H-SiC", "host": "Nb", "guest": "Ti", "share": 0.3, "nitrogen": 0}, "what": "one cell of amorphous Nb₀.₇Ti₀.₃O₂.₃₅", "formula": "Nb22Ti9O73", "method": "Quenched from the melt with the learned potential PET-MAD, which also gave the vibrations, and relaxed with its cell in r²SCAN (our DFT code). The gap with vibrations is from one snapshot, so its difference from the gap at rest is noisy. A gap is at Γ. It passes over one filled level for every 20 anions, and up to as many empty ones that are spread over fewer than ten atoms. The optical permittivity is from r²SCAN in VASP.", "check_against_measurements": {"summary": "Barriers for holes were compared with 18 photoemission values from three groups, mostly of simple oxides on GaN. A change of insulator within one group's values was 0.63 eV off, against 1.03 eV for predicting no change, but among the metal oxides alone it was hardly better than predicting no change. Barriers for electrons failed the same check (1.6 eV off, no better than no change), and oxynitrides, the interface's own dipole and the other properties are unchecked.", "properties": {"barrier for holes": {"bar": "missed, with an error in a change of 0.63 eV, where 0.5 was allowed and predicting no change gives 1.03", "least_change_taken_as_resolved": "0.65 eV"}}, "failed": {"barrier for electrons": "an error in a change of 1.63 eV, against a bar of 0.50 and 1.60 for predicting no change"}}, "known_limit": "Against 12 measured cases on GaN and SiC, ten of this method's conduction edges were within about 0.8 eV, as often high as low. MgO's was about 3 eV too low, and that of an oxide of Al and Ti 1.5 eV too high. So a change in the barrier for electrons between insulators was no better than predicting none.", "caveats": ["By our own rule, a cell is partly crystallised if its cations' strongest Bragg peak is over half a perfect crystal's. Glassy ones have 0.15 to 0.4 of it, and some lie between.", "The hybrid's gaps of these glasses can miss those of real films by about 2 eV either way. Silica's is 9.9 eV against a measured 8.9 (Afanas'ev and Stesmans, 2000), and MgO's barriers on GaN are 2.3 eV for holes and 0.1 for electrons, against a measured 1.2 and 2.8 (Supardan and colleagues, 2019)."], "quench_ps": 13.8, "partly_crystallised": false, "density_g_cm3": 3.461, "optical_permittivity_zz": 4.027, "gap_ev": {"r2scan": 3.458, "hse06": 4.5, "dielectric_dependent_pbe0": 5.246, "dielectric_dependent_pbe0_with_vibrations": 5.012}, "cations": {"Nb": {"anions_around": 5.5, "median_bond_angstrom": 1.941}, "Ti": {"anions_around": 4.889, "median_bond_angstrom": 1.873}}, "largest_force_left_ev_angstrom": 0.052, "structure_from_learned_potential": {"lattice_angstrom": [[12.181, 0.0, 0.0], [0.0, 12.181, 0.0], [0.0, 0.0, 12.181]], "sites_fractional": [["O", 0.305, 0.4054, 0.5656], ["O", 0.2, 0.1193, 0.1293], ["Nb", 0.5444, 0.2185, 0.852], ["O", 0.2734, 0.6732, 0.0219], ["Nb", 0.1776, 0.4241, 0.6466], ["O", 0.8492, 0.2362, 0.0993], ["O", 0.7825, 0.6097, 0.1279], ["O", 0.9398, 0.6654, 0.7737], ["O", 0.1018, 0.1876, 0.4942], ["O", 0.3066, 0.7965, 0.3506], ["O", 0.3932, 0.197, 0.3648], ["O", 0.7461, 0.0896, 0.4514], ["Ti", 0.2584, 0.6926, 0.4503], ["O", 0.0155, 0.0395, 0.9772], ["O", 0.1116, 0.6634, 0.4472], ["Nb", 0.8635, 0.0215, 0.0635], ["Nb", 0.0769, 0.3128, 0.3868], ["O", 0.0232, 0.0468, 0.7007], ["Ti", 0.4442, 0.0509, 0.3628], ["O", 0.7348, 0.653, 0.6841], ["Nb", 0.7411, 0.3038, 0.0161], ["O", 0.5702, 0.6587, 0.0599], ["Nb", 0.6948, 0.1627, 0.5842], ["Nb", 0.4416, 0.7975, 0.2751], ["O", 0.3924, 0.262, 0.1285], ["Ti", 0.8881, 0.326, 0.2416], ["O", 0.2657, 0.6809, 0.7965], ["O", 0.2568, 0.0738, 0.6618], ["O", 0.6534, 0.2433, 0.7453], ["O", 0.3146, 0.5731, 0.3848], ["O", 0.7472, 0.4547, 0.6845], ["O", 0.0886, 0.6322, 0.1624], ["O", 0.81, 0.0751, 0.9292], ["Nb", 0.2585, 0.5278, 0.9138], ["O", 0.7832, 0.0567, 0.6859], ["O", 0.153, 0.8596, 0.0918], ["Ti", 0.863, 0.567, 0.6744], ["Nb", 0.1216, 0.7102, 0.0405], ["O", 0.9482, 0.4365, 0.7242], ["O", 0.1285, 0.5696, 0.6647], ["O", 0.1139, 0.4601, 0.3394], ["Nb", 0.8875, 0.0458, 0.7879], ["Nb", 0.4622, 0.3478, 0.5528], ["O", 0.4076, 0.9031, 0.7034], ["Nb", 0.309, 0.1895, 0.2323], ["O", 0.8534, 0.8799, 0.0297], ["O", 0.2602, 0.4112, 0.0177], ["Nb", 0.1045, 0.0064, 0.0953], ["O", 0.4138, 0.5415, 0.9609], ["O", 0.399, 0.0153, 0.5017], ["O", 0.925, 0.6165, 0.3088], ["O", 0.5063, 0.6621, 0.31], ["Ti", 0.4374, 0.5245, 0.3176], ["Nb", 0.3896, 0.7522, 0.724], ["O", 0.4832, 0.4215, 0.4135], ["O", 0.7645, 0.6874, 0.9235], ["O", 0.1155, 0.5819, 0.9248], ["O", 0.4654, 0.3317, 0.9158], ["O", 0.7481, 0.2722, 0.2842], ["Ti", 0.404, 0.397, 0.0492], ["O", 0.4274, 0.4746, 0.1786], ["O", 0.6314, 0.1976, 0.981], ["O", 0.0659, 0.7858, 0.8945], ["Ti", 0.4319, 0.6969, 0.0077], ["Nb", 0.8457, 0.3276, 0.7389], ["O", 0.2612, 0.4473, 0.7864], ["O", 0.4198, 0.801, 0.126], ["O", 0.9266, 0.3941, 0.374], ["O", 0.1398, 0.2783, 0.707], ["O", 0.3453, 0.0317, 0.256], ["Nb", 0.8919, 0.7619, 0.9026], ["O", 0.9248, 0.4414, 0.1504], ["Nb", 0.127, 0.1423, 0.64], ["Nb", 0.7142, 0.1266, 0.3046], ["O", 0.953, 0.6875, 0.0318], ["Nb", 0.6232, 0.554, 0.7241], ["O", 0.5694, 0.1183, 0.293], ["Nb", 0.4235, 0.0534, 0.6485], ["O", 0.46, 0.1022, 0.814], ["O", 0.6726, 0.4273, 0.0684], ["O", 0.0744, 0.4035, 0.5285], ["Ti", 0.927, 0.5896, 0.1585], ["O", 0.6277, 0.5337, 0.8688], ["O", 0.1129, 0.8071, 0.6631], ["Ti", 0.6854, 0.5853, 0.0187], ["O", 0.984, 0.0108, 0.1832], ["O", 0.4183, 0.2198, 0.6289], ["O", 0.5988, 0.2618, 0.5188], ["O", 0.9199, 0.2074, 0.7959], ["O", 0.795, 0.3625, 0.8901], ["O", 0.9933, 0.2298, 0.2795], ["O", 0.7623, 0.039, 0.1861], ["Nb", 0.106, 0.703, 0.7569], ["O", 0.4436, 0.764, 0.8814], ["O", 0.5089, 0.6628, 0.6941], ["Nb", 0.0094, 0.5509, 0.4152], ["O", 0.5217, 0.9108, 0.3303], ["O", 0.5241, 0.4399, 0.6533], ["O", 0.8785, 0.8918, 0.8155], ["O", 0.2029, 0.2763, 0.3007], ["O", 0.8198, 0.2577, 0.6008], ["O", 0.576, 0.063, 0.6221], ["O", 0.324, 0.721, 0.5812], ["O", 0.912, 0.5741, 0.5388]]}, "structure_after_r2scan": {"lattice_angstrom": [[12.575, -0.295, 0.021], [-0.295, 11.614, -0.226], [0.021, -0.226, 11.979]], "sites_fractional": [["O", 0.3166, 0.3852, 0.5638], ["O", 0.2046, 0.0972, 0.1805], ["Nb", 0.5337, 0.2271, 0.8353], ["O", 0.2656, 0.6769, 0.0357], ["Nb", 0.1863, 0.4186, 0.6369], ["O", 0.8332, 0.2082, 0.0909], ["O", 0.7752, 0.6275, 0.1292], ["O", 0.9505, 0.659, 0.7663], ["O", 0.1042, 0.1784, 0.4666], ["O", 0.3157, 0.8257, 0.3753], ["O", 0.3997, 0.2271, 0.3924], ["O", 0.6947, 0.0519, 0.4548], ["Ti", 0.2617, 0.7032, 0.4529], ["O", 0.0132, 0.0636, 0.008], ["O", 0.1165, 0.6738, 0.4406], ["Nb", 0.8514, 0.0284, 0.058], ["Nb", 0.0953, 0.3152, 0.3599], ["O", 0.0137, 0.0428, 0.6701], ["Ti", 0.4845, 0.102, 0.3968], ["O", 0.7444, 0.666, 0.6775], ["Nb", 0.7463, 0.3208, 0.0172], ["O", 0.5649, 0.6773, 0.0606], ["Nb", 0.679, 0.1369, 0.5929], ["Nb", 0.4425, 0.8481, 0.2884], ["O", 0.3959, 0.2552, 0.1331], ["Ti", 0.8959, 0.2919, 0.2352], ["O", 0.2669, 0.6742, 0.8057], ["O", 0.2578, 0.0835, 0.6426], ["O", 0.6622, 0.2462, 0.7387], ["O", 0.3122, 0.579, 0.3786], ["O", 0.7438, 0.4581, 0.6813], ["O", 0.0698, 0.6206, 0.1661], ["O", 0.8098, 0.0498, 0.9117], ["Nb", 0.2566, 0.5212, 0.9174], ["O", 0.7752, 0.0256, 0.6649], ["O", 0.115, 0.8609, 0.1132], ["Ti", 0.864, 0.5679, 0.6644], ["Nb", 0.1151, 0.7022, 0.0493], ["O", 0.9361, 0.4305, 0.7048], ["O", 0.1349, 0.5633, 0.665], ["O", 0.1142, 0.4685, 0.3121], ["Nb", 0.8817, 0.0333, 0.7644], ["Nb", 0.465, 0.3476, 0.5366], ["O", 0.3844, 0.9047, 0.7152], ["Nb", 0.3239, 0.182, 0.2443], ["O", 0.8752, 0.8734, 0.0208], ["O", 0.2639, 0.4002, 0.021], ["Nb", 0.0758, 0.0144, 0.1332], ["O", 0.4065, 0.5476, 0.9663], ["O", 0.4279, 0.0285, 0.5156], ["O", 0.9181, 0.6099, 0.3066], ["O", 0.4965, 0.7031, 0.3184], ["Ti", 0.4412, 0.5515, 0.3218], ["Nb", 0.3885, 0.7484, 0.7333], ["O", 0.4939, 0.449, 0.419], ["O", 0.7663, 0.6869, 0.9182], ["O", 0.1177, 0.567, 0.9267], ["O", 0.4666, 0.3361, 0.9228], ["O", 0.8035, 0.1899, 0.3056], ["Ti", 0.4036, 0.3988, 0.0537], ["O", 0.4326, 0.4901, 0.1829], ["O", 0.6404, 0.2195, 0.9576], ["O", 0.0724, 0.7822, 0.9039], ["Ti", 0.4259, 0.7086, 0.0204], ["Nb", 0.8293, 0.3215, 0.7288], ["O", 0.2615, 0.4372, 0.7835], ["O", 0.4161, 0.8246, 0.1401], ["O", 0.9391, 0.3766, 0.3609], ["O", 0.1225, 0.2746, 0.6878], ["O", 0.3871, 0.0391, 0.2842], ["Nb", 0.8978, 0.7566, 0.9049], ["O", 0.8706, 0.4202, 0.1403], ["Nb", 0.1236, 0.133, 0.612], ["Nb", 0.6962, 0.0747, 0.296], ["O", 0.952, 0.6564, 0.0188], ["Nb", 0.6284, 0.5688, 0.7173], ["O", 0.5867, 0.166, 0.2826], ["Nb", 0.413, 0.0626, 0.6719], ["O", 0.4526, 0.0941, 0.8411], ["O", 0.6593, 0.4404, 0.0626], ["O", 0.0957, 0.4095, 0.5069], ["Ti", 0.9046, 0.5785, 0.1526], ["O", 0.6192, 0.5422, 0.8631], ["O", 0.1309, 0.811, 0.6722], ["Ti", 0.674, 0.5978, 0.0172], ["O", 0.9478, 0.0069, 0.204], ["O", 0.4413, 0.2326, 0.6846], ["O", 0.5678, 0.2244, 0.5099], ["O", 0.9055, 0.2007, 0.7845], ["O", 0.8046, 0.3764, 0.8917], ["O", 0.0265, 0.2306, 0.2332], ["O", 0.7317, 0.0019, 0.1555], ["Nb", 0.1119, 0.7013, 0.7627], ["O", 0.4376, 0.775, 0.8929], ["O", 0.5147, 0.6762, 0.6984], ["Nb", 0.0146, 0.5542, 0.4029], ["O", 0.5587, 0.9493, 0.3258], ["O", 0.5363, 0.4451, 0.637], ["O", 0.9005, 0.8803, 0.7999], ["O", 0.2324, 0.2938, 0.3048], ["O", 0.8019, 0.2427, 0.587], ["O", 0.5684, 0.0522, 0.6653], ["O", 0.3252, 0.7046, 0.5882], ["O", 0.9208, 0.5707, 0.5289]]}, "run_times": ["r²SCAN and HSE06 on the channel's crystal in our DFT code (8 atoms): 8 s on 16 vCPUs (Intel Xeon).", "melt, quench and vibrations of the glass with PET-MAD, 6 runs (104 atoms): 1,770 to 3,631 s each on 4 vCPUs (AMD EPYC).", "r²SCAN relaxation of the glass in our DFT code, 6 runs (104 atoms): 393 to 1,127 s each on 16 vCPUs (AMD EPYC, Intel Xeon).", "levels of the glass in our DFT code, once with HSE06 and twice with dielectric-dependent PBE0, 6 runs (104 atoms): 400 to 1,163 s each on 16 vCPUs (AMD EPYC, Intel Xeon).", "melt and quench of the insulator on the channel with PET-MAD, 10 runs (274 atoms): 1,018 to 2,851 s each on 16 vCPUs (AMD EPYC, Intel Xeon).", "r²SCAN relaxation of the stack in our DFT code, 10 runs (370 atoms): 325 to 964 s each on 16 vCPUs (Intel Xeon)."]}